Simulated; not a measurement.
{"formula": "Y3RhIr2In3", "space_group": "P-62m", "property": "plasma frequency and Fermi velocity", "method": {"name": "r²SCAN", "program": "The DFT code and BoltzTraP2 26.3.1", "known_error": "In our tests on 28 metals, its plasma frequencies missed the measured ones by 13% in the median and were mostly too high, most of all in the magnets Fe and FeSn, at 1.7 and 2.6 times the measured."}, "notes": ["BoltzTraP2 interpolated the bands from 1536 irreducible k-points. The sums over the Fermi surface are at 300 K, without spin–orbit coupling. The plasma frequency is Drude's, unscreened. All electrons are taken to have one mean free path λ, which isn't calculated. Correlations that make electrons heavier are left out."], "structure": {"cell": {"a": 7.492, "c": 3.913}, "sites": [["Y", "3f", 0.4094, 0, 0], ["Rh", "1a", 0, 0, 0], ["Ir", "2d", "1/3", "2/3", 0.5], ["In", "3g", 0.7457, 0, 0.5]], "relaxed_in": "r²SCAN", "starting_structure": "a calculated one from the Open Quantum Materials Database"}, "values": {"plasma_frequency_eV": 3.27, "rms_fermi_velocity_1e5_m_per_s": 3.89, "resistivity_times_mean_free_path_1e-16_ohm_m2": 19.4, "lowest_plasma_frequency_eV": 2.69, "highest_plasma_frequency_eV": 4.2, "resistivity_times_mean_free_path_along_best_axis_1e-16_ohm_m2": 11.6, "resistivity_times_mean_free_path_along_worst_axis_1e-16_ohm_m2": 29.3}, "ground_state": {"method": "r²SCAN", "program": "dft", "energy_above_hull_meV_per_atom": 0, "magnetic_order": "none"}, "notes_on_the_results": {"notes": ["The plasma frequency is 2.69 eV in the ab plane and 4.20 along c, with a root mean square of 3.27. On their own k-mesh, these sums have 0.57 states per eV and atom at the Fermi level.", "The resistivity times λ is 29.3 × 10⁻¹⁶ Ω m² in the ab plane and 11.6 along c, with a harmonic mean of 19.4."]}, "run_times": {"this_property": ["r²SCAN single point with band energies, 2 runs (9 atoms, 270 k-points): 22 s (bands at 56 k-points) and 34 s (bands at 108 k-points) on 4 vCPUs (AMD EPYC).", "r²SCAN single point with band energies, 7 runs (9 atoms, 270 k-points): from 17 s (bands at 240 k-points) to 65 s (bands at 1,536 k-points) on 16 vCPUs (AMD EPYC), summing to 3.6 min.", "BoltzTraP2, band interpolation and Boltzmann transport, 5 runs (9 atoms, 7 bands): from 5 s (240 irreducible k-points) to 21 s (1,536 irreducible k-points) on 4 vCPUs (Intel Xeon), summing to 46 s.", "Together these used 64 vCPU-minutes."]}}